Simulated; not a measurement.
{"material": "amorphous B₄₅Si₃₂N₂₃ at 2.459 g/cm³", "family": "covalent amorphous films", "design": {"base": "B", "second": "N", "second_percent": 23, "third": "Si", "third_percent": 32, "fourth": null, "fourth_percent": 0, "packing": 92}, "nominal_atomic_percent": {"B": 45.0, "N": 23.0, "Si": 32.0}, "method": "One cell of this glass, which learned potentials quenched from the melt and DFT then relaxed. One cell's values scatter about the glass's. Springs hindered gas molecules from forming while it was hot, and where there is Si they also hinder any O from bonding to C or H. The density is an input. So fast a quench leaves far more dangling bonds than a real film has, and the composition may really crystallise or unmix. VASP then calculated the cells in r²SCAN+rVV10 at one k-point, without spin. A cell counts as relaxed if no force is over 0.15 eV/Å. A learned potential proposes how the ions follow a strain or a field, and directions in which it slides are pinned. That can leave one cell's modulus a fifth too high. The moduli are Voigt's averages, an upper bound. Neighbours are counted within 0.4 Å of the sum of their covalent radii but not across four-membered rings, and their means are over the atoms other than hydrogen. The mean bond length averages each kind of bond's median, and leaves out bonds to hydrogen. The formation energy is from the elements' crystals and molecules, whose runs had their own cutoff and k-meshes, with no correction. The electrons' responses are plain r²SCAN's. The spectrum is of independent electrons on a finer mesh, with the empty bands raised by HSE06's shift. The index is at 633 nm, from ε∞ in a finite field, with that spectrum's dispersion. A defect's absorption can pull a cell's index below √ε∞.", "check_against_measurements": {"summary": "Against measurements on deposited films, at their measured densities, this method's mean error, and its root-mean-square error in a change, were: Young's modulus 15% high and 31% (9 cases, and 4 with no value); index 31% high and 76% (10 cases, and 7 with no value); dielectric constant κ 4% low and 23% (13 cases, and 1 with no value). Over amorphous materials of all sorts, they were 1% high and 2% for 50 bond lengths, and 1% high and 13% for 53 coordination numbers. The index did no better than predicting no change. No formation energy or thermal conductivity was compared.", "properties": {"Young's modulus": {"bar": "missed, with an error in a change of 31%, against a bar of 22% and 143% for predicting no change", "least_change_taken_as_resolved": "37%"}, "dielectric constant κ": {"bar": "missed, with an error in a change of 23%, against a bar of 15% and 40% for predicting no change", "least_change_taken_as_resolved": "27%"}, "mean bond length": {"bar": "missed, with an error in a change of 2.7% among films, against a bar of 2% and 22% for predicting no change", "least_change_taken_as_resolved": "4%"}, "mean coordination number": {"bar": "missed, with an error in a change of 13% (15% among films), against a bar of 10% and 69% for predicting no change", "least_change_taken_as_resolved": "17%"}}, "failed": {"refractive index": "an error in a change of 76%, against a bar of 3.5% and 18% for predicting no change"}}, "caution": "Some of these results are doubtful; see the notes after them.", "atoms_in_the_cell": {"B": 45, "N": 23, "Si": 32}, "density_g_per_cm3": 2.459, "youngs_modulus_gpa": 188.201, "mean_coordination": 4.1, "mean_bond_length_angstrom": 1.85, "formation_energy_ev_per_atom": -0.219, "pressure_gpa": -1.694, "bulk_modulus_gpa": 122.113, "shear_modulus_gpa": 75.696, "hse06_gap_between_levels_at_gamma_ev": 0.646, "failures": ["It gave no response to a field. Its ε∞ was very uneven or far too large, as a level in the gap can make it, and is left out."], "structure_from_the_learned_potential": {"cubic_cell_side_angstrom": 10.486, "positions_angstrom": {"B": [[0.786, 0.307, 9.356], [0.349, 2.013, 9.59], [8.812, 7.589, 6.5], [3.894, 2.854, 3.115], [7.746, 7.757, 1.987], [9.737, 0.136, 9.83], [6.9, 5.816, 4.822], [9.992, 1.826, 7.138], [7.208, 7.156, 5.891], [7.596, 9.418, 8.556], [5.159, 8.512, 4.669], [6.567, 1.778, 7.028], [6.991, 7.708, 8.811], [2.727, 0.158, 5.795], [6.399, 2.241, 3.185], [10.4, 4.419, 8.059], [4.281, 3.496, 7.202], [2.886, 2.352, 8.184], [8.652, 7.94, 8.234], [7.876, 9.514, 2.572], [7.946, 4.635, 0.491], [5.971, 9.0, 7.842], [7.901, 8.802, 5.627], [2.599, 3.589, 5.223], [1.593, 0.735, 4.801], [8.752, 9.232, 7.127], [10.394, 2.305, 0.795], [10.263, 3.493, 5.542], [6.157, 8.552, 6.059], [3.051, 8.648, 8.746], [3.553, 3.77, 9.01], [8.354, 9.71, 4.235], [5.13, 1.884, 1.152], [1.489, 2.932, 7.355], [3.044, 6.939, 9.079], [2.086, 1.467, 9.593], [3.798, 9.516, 9.956], [4.502, 9.664, 8.365], [6.057, 7.275, 7.319], [7.143, 9.88, 6.795], [2.08, 9.771, 9.742], [7.698, 6.683, 7.509], [0.462, 9.348, 10.249], [8.076, 0.148, 9.855], [7.58, 3.577, 8.592]], "N": [[7.08, 0.768, 6.189], [7.556, 3.577, 10.054], [3.813, 3.987, 5.874], [1.34, 3.364, 5.99], [5.254, 1.737, 10.198], [0.814, 1.151, 3.865], [9.742, 4.708, 6.553], [10.214, 3.719, 3.883], [6.36, 1.639, 1.885], [4.544, 4.486, 8.255], [5.251, 2.35, 6.666], [3.879, 2.348, 1.754], [2.653, 3.288, 3.791], [7.188, 2.27, 8.185], [9.471, 2.255, 5.914], [5.218, 2.878, 3.756], [8.073, 4.51, 1.978], [7.691, 2.319, 3.875], [2.979, 4.105, 10.27], [1.064, 2.773, 1.564], [0.16, 2.81, 8.168], [9.207, 1.964, 1.6], [6.761, 4.533, 5.688]], "Si": [[3.299, 7.215, 4.4], [2.625, 8.636, 2.632], [9.43, 8.372, 3.108], [10.237, 6.357, 5.777], [6.95, 1.888, 9.831], [7.163, 6.798, 0.236], [5.407, 3.545, 5.309], [9.782, 5.482, 10.04], [1.104, 2.689, 3.268], [5.403, 6.566, 3.678], [10.286, 7.65, 9.269], [7.908, 4.8, 7.066], [8.757, 3.133, 2.816], [1.341, 6.067, 8.291], [8.081, 5.975, 3.055], [7.939, 0.683, 1.383], [2.997, 5.795, 0.296], [0.847, 6.081, 1.375], [6.024, 8.846, 2.814], [0.627, 8.451, 1.551], [4.529, 6.206, 8.072], [3.946, 1.032, 7.008], [3.62, 9.664, 4.383], [8.318, 1.16, 5.032], [4.414, 8.688, 1.162], [10.317, 10.392, 7.526], [10.342, 5.59, 3.552], [1.966, 9.325, 7.13], [2.52, 2.678, 0.663], [4.008, 0.904, 9.404], [1.86, 7.154, 6.243], [5.038, 6.428, 1.332]]}}, "structure_relaxed_by_dft": {"cubic_cell_side_angstrom": 10.486, "positions_angstrom": {"B": [[0.937, 0.299, 9.28], [0.386, 2.004, 9.562], [8.77, 7.564, 6.413], [3.877, 2.832, 3.141], [7.776, 7.775, 1.873], [9.871, 0.194, 9.698], [6.865, 5.79, 4.822], [9.952, 1.847, 7.125], [7.166, 7.132, 5.867], [7.636, 9.37, 8.473], [5.076, 8.517, 4.753], [6.57, 1.729, 7.07], [7.035, 7.683, 8.775], [2.691, 0.203, 5.943], [6.391, 2.277, 3.193], [10.402, 4.402, 8.013], [4.225, 3.481, 7.288], [2.83, 2.567, 8.149], [8.698, 7.9, 8.149], [7.799, 9.476, 2.392], [7.707, 4.7, 0.526], [6.009, 8.964, 7.851], [7.829, 8.764, 5.542], [2.594, 3.647, 5.221], [1.596, 0.787, 4.911], [8.742, 9.194, 7.025], [10.414, 2.287, 0.765], [10.265, 3.491, 5.508], [6.115, 8.531, 6.086], [3.153, 8.542, 8.742], [3.608, 3.81, 9.083], [8.287, 9.73, 4.148], [5.081, 1.84, 1.189], [1.466, 3.088, 7.328], [3.109, 6.856, 9.154], [2.135, 1.597, 9.499], [3.785, 9.466, 10.037], [4.556, 9.451, 8.488], [6.06, 7.245, 7.311], [7.133, 9.86, 6.75], [2.096, 9.565, 9.645], [7.697, 6.642, 7.479], [0.483, 9.322, 10.235], [8.23, 0.052, 9.661], [7.572, 3.518, 8.598]], "N": [[7.096, 0.764, 6.185], [7.488, 3.61, 10.066], [3.809, 4.009, 5.912], [1.312, 3.434, 5.93], [5.202, 1.708, 10.233], [0.858, 1.135, 3.904], [9.723, 4.708, 6.555], [10.199, 3.721, 3.832], [6.347, 1.667, 1.885], [4.659, 4.451, 8.331], [5.291, 2.346, 6.691], [3.842, 2.254, 1.808], [2.652, 3.323, 3.787], [7.21, 2.147, 8.275], [9.469, 2.254, 5.869], [5.207, 2.876, 3.778], [8.057, 4.547, 1.946], [7.692, 2.351, 3.851], [3.089, 4.101, 10.382], [1.064, 2.723, 1.568], [0.117, 2.819, 8.127], [9.188, 1.996, 1.558], [6.782, 4.503, 5.675]], "Si": [[3.272, 7.298, 4.505], [2.556, 8.723, 2.748], [9.359, 8.371, 3.079], [10.195, 6.345, 5.73], [6.86, 1.96, 9.925], [7.131, 6.742, 0.182], [5.392, 3.537, 5.353], [10.072, 5.521, 9.864], [1.117, 2.666, 3.277], [5.347, 6.542, 3.74], [10.355, 7.681, 9.165], [7.903, 4.759, 7.061], [8.76, 3.156, 2.789], [1.516, 6.015, 8.235], [8.093, 6.003, 3.028], [7.899, 0.78, 1.322], [3.083, 5.786, 0.377], [0.936, 6.085, 1.416], [5.943, 8.912, 2.909], [0.621, 8.436, 1.546], [4.593, 6.159, 8.135], [3.883, 1.221, 7.072], [3.58, 9.748, 4.491], [8.312, 1.17, 4.997], [4.339, 8.685, 1.263], [10.222, 10.421, 7.523], [10.366, 5.574, 3.524], [1.958, 9.373, 7.279], [2.535, 2.646, 0.667], [3.985, 0.808, 9.424], [1.702, 7.265, 6.272], [5.067, 6.481, 1.388]]}}, "notes_on_the_results": {"known_limit": "A later test found that the cells of amorphous B₄₅Si₃₂N₂₃ at 2.459 g/cm³ (a packing of 92) have partly unmixed. On average, N is 44% of the atoms in a cell's richer half and 2% in the other, where a random mix would give about 30% and 16%. The means over the cells may therefore depend on their size, and needn't be a uniform film's. "}, "run_times": ["melt and quenches on learned NEPs in LAMMPS, and an anneal on PET-MAD-S 1.6, 6 runs (100 atoms): 3,768 to 6,549 s each on 4 vCPUs (AMD EPYC).", "r²SCAN+rVV10 relaxation in VASP, 6 runs (100 atoms): 401 to 1,263 s each on 16 vCPUs (AMD EPYC, Intel Xeon).", "r²SCAN response to a field in VASP, 4 runs (100 atoms): 969 to 2,543 s each on 16 vCPUs (AMD EPYC, Intel Xeon).", "r²SCAN+rVV10 force constants in VASP, 4 runs (100 atoms): 301 to 694 s each on 16 vCPUs (AMD EPYC, Intel Xeon).", "r²SCAN+rVV10 elastic constants in VASP, 6 runs (100 atoms): 505 to 1,773 s each on 16 vCPUs (AMD EPYC, Intel Xeon).", "HSE06 levels in VASP, 4 runs (100 atoms): 54 to 96 s each on 16 vCPUs (AMD EPYC, Intel Xeon).", "r²SCAN optical spectrum in VASP, 4 runs (100 atoms): 251 to 494 s each on 16 vCPUs (AMD EPYC, Intel Xeon)."]}